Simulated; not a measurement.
{"property": "hyperfine couplings of a paramagnetic defect, as ESR and ENDOR would see them", "host": "zinc-blende InP", "formula": "InP", "defect": "Ga on a site of P", "symbol": "Ga_P", "charge": -1, "spin_S": "1/2", "method": "Every coupling is calculated by DFT, and not measured, in the plane-wave PAW program VASP 6.6.1 (a patched build), with the tensors as in Szász, Hornos, Marsman and Gali (Phys. Rev. B 88, 075202). Each is under its method's name: the screened hybrid HSE06; DD-PBE0, an unscreened hybrid with a share of 1/ε∞ = 0.103 of exact exchange (with ε∞ from r²SCAN in our DFT code); the meta-GGA r²SCAN; or the GGA PBEsol. With less exact exchange a trapped carrier tends to spread further. The cell has 216 sites, on r²SCAN's lattice from our DFT code, with one mean-value k-point, a cutoff of 280 eV and the PAW files Ga_GW, In and P_GW. The starting structure and the spin came from an earlier search over sites, shapes and spins, in r²SCAN and HSE06 in our DFT code. HSE06 relaxed it at that spin, aiming at forces under 0.05 eV/Å. Each method was then made self-consistent at that one structure and spin, from HSE06's orbitals. To show the one k-point's error, which is probably smaller in the hybrids, PBEsol was also run on a 2×2×2 Monkhorst–Pack mesh. It leaves out the frozen core's polarisation at Ga, In and P. No quadrupole coupling is given for Ga and In, as the field gradient there depends too much on the PAW file or on spin–orbit coupling. The calculation is scalar-relativistic, with no spin–orbit coupling, and so has no g shift and no orbital term. It has no vibrations either. Nuclear spins, moments and abundances are from EasySpin's table, after Stone (IAEA INDC(NDS)-0658 and 0650).", "lab_check": "For nuclei other than transition-metal guests' own, the method passed its check against 73 measured couplings of 45 centres: HSE06's median error in a coupling's size was 7%, with 65 within 30%. DD-PBE0's was 7%, r²SCAN's 10% and PBEsol's 19%. HSE06's median error in 16 measured quadrupole couplings' sizes was 8%, and 58 of 71 centres had the point group of their source's model. Signs weren't checked, and many of the measured values were read from abstracts or from others' tables. Another 8 measured centres have no finished calculation.", "known_error": "In tests in HSE06 on a few centres, the largest coupling of the atom with the most spin changed by up to 7% in a cell twice as large (5 centres, in SiC, AlN, Si₃N₄ and HfO₂), by up to 3% with a higher cutoff and finer grids (9 centres), and by under 1% when relaxed further (10). In the first two of those tests, weaker couplings changed by up to 11% and 6%. All of those were at the Γ point. For five more centres in smaller cells of InGaZnO₄, In₂O₃ and ZnO, three of them at a mean-value point, the higher cutoff and finer grids changed none by over 4%. In narrower gaps the spin reaches further, and the errors are larger: for Se⁺ in Si, in PBEsol, 512 sites on a mesh changed the nearest Si's coupling by about 20%, and a weaker one by over a factor of two. Each PAW file was tested on a few small radicals or free ions, against all-electron X2C in PySCF in the same functional, with the coupling's operator by our own code. Each isotope below has VASP's error in a for the worst test with s-like spin, and for the worst with pure p or d spin, whose a comes from polarisation alone, where there was such a test. Those errors are percentages of the all-electron HSE06 value, and a positive one lies on the side away from zero. With p or d spin, much of r²SCAN's and PBEsol's difference from HSE06 in a is this error in the core's treatment, so b and the atoms' spins compare the functionals more fairly. The field gradients weren't tested in that way. Quadrupole couplings of B, Zn, Ga, Ge and In may be somewhat off. Searching 61 defects again, with three times the random moves, found a lower state at 7 of their 183 stable charges (4%).", "definitions": "Couplings are for H = S·A·I, with the state's whole spin S, and include the sign of the isotope's magnetic moment. The isotropic part a is the contact term. The axial part b is half of the dipolar principal value of largest size, so an axial tensor has a + 2b along its axis and a − b across it. At g = 2, 28.0 MHz splits a line by 1 mT. Vzz is the electric field gradient's principal value of largest size, and η is |Vxx − Vyy|/|Vzz|. In the methods other than HSE06, b and Vzz are from the principal values whose axes lie nearest to HSE06's. An atom's spin is the net spin, in electrons, of all the space that is nearer to it than to any other atom, so a vacancy's is shared among its neighbours. The parts by angular momentum are those within its PAW sphere, which misses much of a diffuse orbital and can take in some of a neighbour's. Places are in Å from the defect's middle. They and the axes are in the Cartesian frame of the primitive cell below. A small v is a vacancy.", "structure_in_HSE06": {"in_words": "One Ga lies on a 4-fold site of P, with 4 In at 2.52 to 2.68 Å.", "atoms_as_element_x_y_z_spin": ["Ga 0.00 0.00 0.00 0.31", "In 1.52 -1.43 1.42 0.00", "In -1.39 1.59 1.40 0.03", "In -1.38 -1.40 -1.62 0.05", "In 1.49 1.56 -1.60 0.21"]}, "spin_on_all_atoms_by_element": {"HSE06": {"Ga": 0.3, "In": 0.34, "P": 0.36}, "DD-PBE0": {"Ga": 0.29, "In": 0.33, "P": 0.39}, "r²SCAN": {"Ga": 0.29, "In": 0.32, "P": 0.39}, "PBEsol": {"Ga": 0.26, "In": 0.31, "P": 0.43}, "PBEsol on the mesh": {"Ga": 0.26, "In": 0.32, "P": 0.42}}, "isotopes": {"⁶⁹Ga": {"I": "3/2", "γ/2π_MHz/T": 10.248, "Q_barn": 0.171, "natural_abundance_percent": 60.108, "tests_on_radicals": {"with s-like spin": {"all_electron_a_in_HSE06_MHz": 1783, "VASP's_error_percent": {"HSE06": 1, "r²SCAN": -4, "PBEsol": 1}}, "with pure p spin": {"all_electron_a_in_HSE06_MHz": -310, "VASP's_error_percent": {"HSE06": 6, "r²SCAN": 39, "PBEsol": 2}}, "VASP's_error_in_b_in_HSE06_percent": 3}}, "¹¹⁵In": {"I": "9/2", "γ/2π_MHz/T": 9.386, "Q_barn": 0.77, "natural_abundance_percent": 95.71, "tests_on_radicals": {"with s-like spin": {"all_electron_a_in_HSE06_MHz": 3007, "VASP's_error_percent": {"HSE06": -1, "r²SCAN": 1, "PBEsol": 4}}, "with pure p spin": {"all_electron_a_in_HSE06_MHz": -489, "VASP's_error_percent": {"HSE06": 8, "r²SCAN": 53, "PBEsol": 2}}, "VASP's_error_in_b_in_HSE06_percent": 2}}, "³¹P": {"I": "1/2", "γ/2π_MHz/T": 17.251, "natural_abundance_percent": 100.0, "tests_on_radicals": {"with s-like spin": {"all_electron_a_in_HSE06_MHz": 1159, "VASP's_error_percent": {"HSE06": 2, "r²SCAN": -4, "PBEsol": 3}}, "with pure p spin": {"all_electron_a_in_HSE06_MHz": 131, "VASP's_error_percent": {"HSE06": 14, "r²SCAN": -21, "PBEsol": 31}}, "VASP's_error_in_b_in_HSE06_percent": -1}}}, "about_the_shells": "No symmetry was imposed on the runs. The approximate point group has those of the crystal's operations that keep the nearby atoms within 0.07 Å (0.2 Å in a flexible network, if its bonds match), and the main spins and their couplings within 15%, in HSE06 or on a mesh if one was run. Spins and tensors are averaged over it, since the supercell and its k-point often have less symmetry than the defect. Where they split like nuclei by more than that, the group found is too low. A shell is the nuclei of one element that lie about as far from the defect's middle and whose principal values match within about 5% of the largest, by symmetry or by chance. Its values are their mean, and its place, neighbours and axis are those of one of them. Only the defect's own atoms, those with the most spin and the most strongly coupled are given, and none that lies nearly as close to the defect's image in the next cell. The values are for one frozen structure, whose spin can be gathered on fewer atoms than ESR finds. A real centre that hops or tunnels between like distortions shows their average, and one on another of the host's sites may differ.", "approximate_point_group": "C1", "shells": [{"nucleus": "⁶⁹Ga", "count": 1, "role": "the defect's own and the one with the most spin in HSE06", "place_Å": "0.00 0.00 0.00", "neighbours": "4 In at 2.52 to 2.68 Å", "spin_on_each_atom": {"HSE06": 0.305, "DD-PBE0": 0.285, "r²SCAN": 0.293, "PBEsol": 0.255, "PBEsol on the mesh": 0.257}, "spin_in_its_sphere_in_HSE06": {"s": 0.001, "p": 0.221, "d": 0.009}, "isotropic_a_MHz": {"DD-PBE0": -46.6, "PBEsol": -6.22, "PBEsol on the mesh": -7.78}, "axial_b_MHz": {"HSE06": 84.7, "DD-PBE0": 80.0, "r²SCAN": 85.7, "PBEsol": 71.1, "PBEsol on the mesh": 68.3}, "principal_values_in_HSE06_MHz": [-148, -147, 106], "axis_of_b_in_HSE06": "0.78 0.49 -0.38"}, {"nucleus": "¹¹⁵In", "count": 1, "place_Å": "1.49 1.56 -1.60", "from_the_nearest_atom_with_the_most_spin_Å": 2.68, "neighbours": "3 P at 2.55 to 2.58 Å and 1 Ga at 2.68 Å", "spin_on_each_atom": {"HSE06": 0.214, "DD-PBE0": 0.193, "r²SCAN": 0.192, "PBEsol": 0.169, "PBEsol on the mesh": 0.164}, "spin_in_its_sphere_in_HSE06": {"s": 0.045, "p": 0.18, "d": 0.015}, "isotropic_a_MHz": {"HSE06": 984, "DD-PBE0": 887, "r²SCAN": 851, "PBEsol": 802, "PBEsol on the mesh": 776}, "axial_b_MHz": {"HSE06": 106, "DD-PBE0": 95.3, "r²SCAN": 99.4, "PBEsol": 81.9, "PBEsol on the mesh": 78.8}, "principal_values_in_HSE06_MHz": [1195, 880, 877], "axis_of_b_in_HSE06": "-0.56 -0.58 0.59"}, {"nucleus": "¹¹⁵In", "count": 1, "place_Å": "-1.38 -1.40 -1.62", "from_the_nearest_atom_with_the_most_spin_Å": 2.55, "neighbours": "1 Ga at 2.55 Å and 3 P at 2.57 to 2.62 Å", "spin_on_each_atom": {"HSE06": 0.046, "DD-PBE0": 0.046, "r²SCAN": 0.045, "PBEsol": 0.043, "PBEsol on the mesh": 0.046}, "spin_in_its_sphere_in_HSE06": {"s": 0.01, "p": 0.035, "d": 0.008}, "isotropic_a_MHz": {"HSE06": 215, "DD-PBE0": 206, "r²SCAN": 223, "PBEsol": 190, "PBEsol on the mesh": 208}, "axial_b_MHz": {"HSE06": 24.1, "DD-PBE0": 23.1, "r²SCAN": 25.1, "PBEsol": 20.5, "PBEsol on the mesh": 22.2}, "principal_values_in_HSE06_MHz": [263, 195, 187], "axis_of_b_in_HSE06": "0.43 0.50 0.75"}, {"nucleus": "¹¹⁵In", "count": 1, "place_Å": "1.52 -1.43 1.42", "from_the_nearest_atom_with_the_most_spin_Å": 2.52, "neighbours": "1 Ga at 2.52 Å and 3 P at 2.58 to 2.59 Å", "spin_on_each_atom": {"HSE06": 0.003, "DD-PBE0": 0.004, "r²SCAN": 0.002, "PBEsol": 0.005, "PBEsol on the mesh": 0.008}, "spin_in_its_sphere_in_HSE06": {"s": -0.005, "p": -0.004, "d": 0.006}, "isotropic_a_MHz": {"HSE06": -132, "DD-PBE0": -117, "r²SCAN": -100, "PBEsol": -96.5, "PBEsol on the mesh": -82.5}, "axial_b_MHz": {"PBEsol": -0.61, "PBEsol on the mesh": 1.73}, "principal_values_in_HSE06_MHz": [-134, -131, -130], "axis_of_b_in_HSE06": "-0.42 0.70 -0.58"}, {"nucleus": "³¹P", "count": 1, "place_Å": "2.97 2.99 -0.05", "from_the_nearest_atom_with_the_most_spin_Å": 4.21, "neighbours": "4 In at 2.56 to 2.58 Å", "spin_on_each_atom": {"HSE06": 0.066, "DD-PBE0": 0.067, "r²SCAN": 0.067, "PBEsol": 0.065, "PBEsol on the mesh": 0.061}, "spin_in_its_sphere_in_HSE06": {"s": 0.004, "p": 0.033, "d": 0.001}, "isotropic_a_MHz": {"HSE06": 81.5, "DD-PBE0": 74.7, "r²SCAN": 89.4, "PBEsol": 72.3, "PBEsol on the mesh": 74.7}, "axial_b_MHz": {"HSE06": 22.1, "DD-PBE0": 22.3, "r²SCAN": 22.3, "PBEsol": 21.6, "PBEsol on the mesh": 19.4}, "principal_values_in_HSE06_MHz": [126, 60.5, 58.4], "axis_of_b_in_HSE06": "0.70 0.68 0.23"}, {"nucleus": "³¹P", "count": 1, "place_Å": "-2.90 -2.89 -0.10", "from_the_nearest_atom_with_the_most_spin_Å": 4.09, "neighbours": "4 In at 2.55 to 2.62 Å", "spin_on_each_atom": {"HSE06": 0.051, "DD-PBE0": 0.054, "r²SCAN": 0.057, "PBEsol": 0.056, "PBEsol on the mesh": 0.052}, "spin_in_its_sphere_in_HSE06": {"s": 0.004, "p": 0.027}, "isotropic_a_MHz": {"HSE06": 78.4, "DD-PBE0": 72.2, "r²SCAN": 88.2, "PBEsol": 70.0, "PBEsol on the mesh": 73.6}, "axial_b_MHz": {"HSE06": 17.4, "DD-PBE0": 18.2, "r²SCAN": 18.7, "PBEsol": 18.7, "PBEsol on the mesh": 16.5}, "principal_values_in_HSE06_MHz": [113, 61.6, 60.4], "axis_of_b_in_HSE06": "0.67 0.65 -0.35"}, {"nucleus": "³¹P", "count": 1, "place_Å": "2.98 0.03 -3.02", "from_the_nearest_atom_with_the_most_spin_Å": 4.24, "neighbours": "4 In at 2.56 to 2.57 Å", "spin_on_each_atom": {"HSE06": 0.056, "DD-PBE0": 0.057, "r²SCAN": 0.057, "PBEsol": 0.056, "PBEsol on the mesh": 0.052}, "spin_in_its_sphere_in_HSE06": {"s": 0.003, "p": 0.028, "d": 0.001}, "isotropic_a_MHz": {"DD-PBE0": 57.9, "r²SCAN": 69.8, "PBEsol": 56.5, "PBEsol on the mesh": 58.4}, "axial_b_MHz": {"HSE06": 19.0, "DD-PBE0": 19.2, "r²SCAN": 19.1, "PBEsol": 18.7, "PBEsol on the mesh": 16.9}, "principal_values_in_HSE06_MHz": [101, 45.1, 43.1], "axis_of_b_in_HSE06": "0.71 -0.20 -0.67"}, {"nucleus": "¹¹⁵In", "count": 1, "place_Å": "-1.39 1.59 1.40", "from_the_nearest_atom_with_the_most_spin_Å": 2.53, "neighbours": "1 Ga at 2.53 Å and 3 P at 2.57 to 2.61 Å", "spin_on_each_atom": {"HSE06": 0.025, "DD-PBE0": 0.026, "r²SCAN": 0.025, "PBEsol": 0.026, "PBEsol on the mesh": 0.028}, "spin_in_its_sphere_in_HSE06": {"s": 0.003, "p": 0.017, "d": 0.007}, "isotropic_a_MHz": {"HSE06": 58.6, "DD-PBE0": 60.6, "r²SCAN": 75.4, "PBEsol": 60.9, "PBEsol on the mesh": 73.4}, "axial_b_MHz": {"HSE06": 13.6, "DD-PBE0": 12.9, "r²SCAN": 13.7, "PBEsol": 11.4, "PBEsol on the mesh": 12.5}, "principal_values_in_HSE06_MHz": [85.7, 48.4, 41.6], "axis_of_b_in_HSE06": "-0.35 0.79 0.50"}], "agreement_between_methods": {"about": "Each is against HSE06. The overlap is 1 − Σ|s − s′|/Σ(|s| + |s′|) over all atoms, and is 1 where their spins are the same. The counts and the mean are over the shells above that have a principal value of 5 MHz or more in HSE06, and the mean is of the changes' sizes, in the principal value whose axis lies nearest to that of HSE06's largest.", "DD-PBE0": {"overlap_of_the_atoms'_spins": 0.96, "shells_with_the_same_sign_of_a": "8 of 8", "same_strongest_shell": true, "mean_change_in_the_largest_principal_value_percent": 7}, "r²SCAN": {"overlap_of_the_atoms'_spins": 0.96, "shells_with_the_same_sign_of_a": "8 of 8", "same_strongest_shell": true, "mean_change_in_the_largest_principal_value_percent": 12}, "PBEsol": {"overlap_of_the_atoms'_spins": 0.9, "shells_with_the_same_sign_of_a": "8 of 8", "same_strongest_shell": true, "mean_change_in_the_largest_principal_value_percent": 16}}, "host_crystal": {"space_group": "F-43m", "primitive_cell_Å": ["2.9534 -2.9534 0.0000", "-2.9534 0.0000 -2.9533", "2.9534 2.9534 0.0000"], "supercell_matrix": [[-3, -6, -3], [-3, 0, 3], [-3, 0, -3]], "nearest_image_Å": 17.7}, "run_times": ["a rough start in PBEsol or PBEsol+U, an HSE06 relaxation, and the couplings in HSE06 and then in the three other methods, and in PBEsol on a mesh, in VASP (216 atoms): 9,934 s on 32 vCPUs (AMD EPYC)."]}